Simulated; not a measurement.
{"formula": "Ag6CuF8", "space_group": "C2/m", "property": "orbital make-up of the electronic states", "method": {"name": "r²SCAN+U (U = 3 eV on Cu), with Löwdin's projections of the states", "program": "our DFT code", "known_error": "In our tests on eleven compounds of Cr to Ni, VASP's U, which acts on other orbitals than our DFT code's, gave the d states 1 to 9 points more of the valence edge, in one made the lowest empty state another band's, and moved the d states' centre up by up to 0.4 eV and the anion's p down by up to 0.6 in the five where those were compared, while another choice of orbitals often changes a share by 10 to 60% of itself."}, "notes": ["Our DFT code projects the states on free atoms' orbitals, made orthogonal by Löwdin's method, and our own script averages over energy, so counts and shares are approximate.", "A shell's centre is the mean energy of the middle 80% of its filled states, over all its element's atoms, and its marks are the means around their 10% and 90% points. Its count includes its share of the bonds, so a formally empty shell has one too.", "What a shell has below the lowest energy that is counted, as in the 2s bands of N, O and F, is left out, so its count can be short.", "Energies are from the valence-band top, and states are counted down to −12 eV. A shell may have gaps between its marks, so its centre is a mean and needn't be a level. Weight in a distant band can pull a mark far out, and the centre too.", "The U lowers the filled states of the shell that it acts on and raises the empty ones, so these figures depend on its size.", "The shares of the highest filled and the lowest empty state are means over any states that are degenerate with them. Those within 0.3 eV can differ, since a flatter band nearby can outweigh that state.", "The remaining notes are on the crystal's structure and ground state.", "In our tests on five chlorides and bromides, the gap in r²SCAN with a U was up to 1.5 eV too narrow. We have tested no fluoride, whose gap may be several eV too narrow.", "r²SCAN+U can choose the wrong magnetic order, or give one to a crystal that really has none.", "Where Cu is beyond divalent, the gap and the moments can be false: r²SCAN with a U gave both to LaCuO₃, whose films are paramagnetic metals (Wang et al., arXiv:2504.07369, 2025).", "With a U, an order of the d orbitals can distort a crystal far more than it really does."], "caution": "Some of these results are doubtful; see the notes after them.", "values": {"filled_shells": {"Ag 4d": {"electrons_per_atom": 9.9, "centre_eV": -1.25, "lower_mark_eV": -3.2, "upper_mark_eV": -0.4}, "Cu 3d": {"electrons_per_atom": 9.1, "centre_eV": -3.77, "lower_mark_eV": -6.1, "upper_mark_eV": -1.9}, "F 2p": {"electrons_per_atom": 5.7, "centre_eV": -3.73, "lower_mark_eV": -5.3, "upper_mark_eV": -1.0}}, "shares_within_0.3_eV_of_the_valence_band_top_percent": {"Ag 4d": 71, "F 2p": 27, "Cu 3d": 1, "the rest": 1}, "shares_within_0.3_eV_of_the_conduction_band_bottom_percent": {"Ag 4d": 7, "F 2p": 5, "Cu 3d": 1, "the rest": 88}, "shares_of_the_highest_filled_state_percent": {"Ag 4d": 67, "F 2p": 32, "the rest": 1}, "shares_of_the_lowest_empty_state_percent": {"Ag 4d": 8, "F 2p": 2, "Cu 3d": 1, "the rest": 90}, "other_spins_edge_below_the_valence_band_top_eV": 0.0, "other_spins_edge_above_the_conduction_band_bottom_eV": 0.02, "top_and_bottom_have_opposite_spins": true}, "structure": {"cell": {"a": 7.226, "b": 11.737, "c": 5.036, "beta": 93.43}, "sites": [["Ag", "4i", 0.4029, 0, 0.2508], ["Ag", "8j", 0.205, 0.1968, 0.7396], ["Cu", "2a", 0, 0, 0], ["F", "4h", 0, 0.3254, 0.5], ["F", "4i", 0.2681, 0, 0.7772], ["F", "8j", 0.121, 0.1188, 0.2112]], "relaxed_in": "r²SCAN+U (U = 3 eV on Cu)", "starting_structure": "a calculated one from the Alexandria database"}, "ground_state": {"method": "r²SCAN+U", "program": "our DFT code", "energy_above_hull_meV_per_atom": 46, "magnetic_order": "ferromagnetic", "kind_of_order_is_decided_in_this_method": false}, "notes_on_the_results": {"notes": ["The rest of the states lies in shells that aren't named, such as most elements' outer s, or in no orbital, as between the atoms. At the conduction-band bottom it is so large that the named shells are a poor description. Most metals' empty p shells aren't projected on, so their neighbours' counts and shares take in part of that weight.", "The remaining notes are on the crystal's structure and ground state.", "The crystal's relaxation began in space group P-31m with 15 atoms in the primitive cell, and didn't keep that symmetry.", "The magnetic order is undecided, since the lowest states are too close to rank with confidence.", "The electrons with a U may settle in several states, and this is the lowest that a search found in this cell."]}, "run_times": {"this_property": ["Our DFT code, r²SCAN+U single point with density of states (15 atoms, 150 k-points, 891-point k-mesh for the density of states, spin-polarised): 97 s on 16 vCPUs (AMD EPYC)."]}}